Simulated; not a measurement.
{"formula": "Bi2Se3", "space_group": "C2/m", "property": "point defect", "of": {"defect": "Sn on Bi's site", "site": ["Bi", "4i", 0.0217, 0, 0.2916]}, "method": {"name": "HSE06 supercell at one k-point, with the atoms held where r²SCAN+rVV10 left them after a search in PBEsol, and corrected for its size", "program": "VASP 6.6.1, with our DFT code for the band gap and the permittivities, our DFT code for the step to the valence-band top, and pydefect 0.10.1 for the correction", "known_error": "Twenty donors' levels were 0.13 eV from measured ones on average, but the eight deeper than 0.1 eV were 0.3 off and the worst 1.2. Any check of this hybrid's levels against measurement, here or in the notes, used r²SCAN's step from the supercell's highest filled level to the valence-band top. None was repeated with the hybrid's own step, which is used here. That step is calculated in our DFT code, and is taken to be the same in VASP."}, "notes": ["Only the nearest neighbours are listed, so longer bonds may be left out.", "The remaining notes are on the crystal's structure and ground state.", "The ground state's two gaps alone don't show whether spin–orbit coupling has inverted the bands.", "Without spin–orbit coupling, the gap in r²SCAN+rVV10 of a compound of Pb, Bi or Po can be far wider than the real one, as it is in PbTe and Bi₂Te₃.", "With spin–orbit coupling a gap in r²SCAN+rVV10 is usually too narrow, unless the bands are inverted, so it needn't be nearer the real one than the gap without."], "caution": "Some of these results are doubtful; see the notes after them.", "values": {"host_band_gap_eV": 0.84, "stable_charges": [1, -1], "further_charges_may_be_stable": true, "transition_levels": [{"charges": "+1/-1", "above_valence_band_eV": 0.56, "below_conduction_band_eV": 0.29}]}, "structure": {"cell": {"a": 14.923, "b": 4.044, "c": 9.557, "beta": 93.8}, "sites": [["Bi", "4i", 0.0217, 0, 0.2916], ["Bi", "4i", 0.2331, 0, 0.6989], ["Se", "4i", 0.1705, 0, 0.1391], ["Se", "4i", 0.3597, 0, 0.5049], ["Se", "4i", 0.4323, 0, 0.1439]], "relaxed_in": "r²SCAN+rVV10", "starting_structure": "a calculated one from the Materials Cloud three-dimensional crystals database, as copied in the data set Massive Atomic Diversity"}, "ground_state": {"method": "r²SCAN+rVV10", "program": "our DFT code", "energy_above_hull_meV_per_atom": 62, "magnetic_order": "none"}, "notes_on_the_results": {"notes": ["Charges from +1 to −1 were calculated, in a supercell of 50 atoms whose images lie 9.6 Å apart. There, at one mean-value k-point, away from Γ, VASP relaxed eight defect structures with PBEsol, and then, with r²SCAN+rVV10, the best at each charge that the defect held. A relaxation stops, often at its first step in the second functional, once it is predicted to gain under 4 meV more in the first or 8 meV in the second, and that gain is counted. One that runs out of steps may have up to 50 meV left. The size correction (after Kumagai and Oba) uses a static permittivity of 14 to 81 by axis. Of two sites it is on the one that is lowest at a charge of −1, by 0.02 eV in PBEsol. Its other charges were started only there, and on another site its levels may differ.", "VASP then ran HSE06 on three of the defect's structures and on the perfect cell, with the atoms held. Those are the states that were stable in r²SCAN or might become so, and the hybrid hasn't tested any other charge. The valence-band top is the perfect cell's highest level, moved by HSE06's own step from its k-point to the true top, and the gap of 0.8 eV is HSE06's by our DFT code. These values leave out spin–orbit coupling, which narrows the ground state's gap by 0.23 eV. The step from the perfect cell's highest filled level to the valence-band top is 0.09 eV, by two HSE06 runs in our DFT code on r²SCAN+rVV10's structures: the perfect supercell at its one k-point, and the crystal's own cell on a k-mesh. Having only one k-point shifts that level, usually downwards through the exact exchange, and counting the step from it cancels that error.", "As the Fermi level rises through the gap, the defect's charge goes from +1 to −1. (+1/−1) lies 0.56 eV above the valence-band top and 0.29 eV below the conduction-band bottom. It takes more than one electron at once, but there the charge 0 lies 0.07 eV higher, so near that a negative U isn't shown.", "Counting from the valence-band top, the study from r²SCAN+rVV10's energies, in the same gap, has (+1/−1) at 0.54 eV.", "At a charge of −1, it has 5 Se at 2.74 to 3.28 Å, where Bi had 5 Se at 2.74 to 3.25 Å. At a charge of +1, it has 5 Se at 2.56 to 2.86 Å, where Bi had 5 Se at 2.74 to 3.25 Å, and lies 0.5 Å off the site.", "Not every starting structure settled in the search for a distortion that traps an electron at a charge of +1, so a lower state at a charge of 0 may have been missed.", "The remaining notes are on the crystal's structure and ground state.", "The crystal lies 62 meV per atom above another structure of this formula, a measured one (COD 9011965) in space group R-3m."]}, "run_times": {"this_property": ["Our DFT code, r²SCAN single point, 2 runs (10 atoms): 9 s (40 k-points) and 14 s (144 k-points) on 4 vCPUs (AMD EPYC).", "Our DFT code, r²SCAN single point with band energies (10 atoms, 96 k-points, bands at 140 k-points): 14 s on 16 vCPUs (AMD EPYC).", "Our DFT code, r²SCAN single point with band energies, 5 runs (10 atoms): from 15 s (81 k-points, bands at 4 k-points) to 21 s (96 k-points, bands at 39 k-points) on 4 vCPUs (AMD EPYC), summing to 87 s.", "Our DFT code, HSE06 single point with band energies (10 atoms, 60 k-points, bands at 6 k-points): 3.0 min on 16 vCPUs (AMD EPYC).", "Our DFT code, r²SCAN DFPT Γ-point phonons, permittivity and Born charges with their ground state (10 atoms, 144 k-points, further k-points of its own for the field's response): 2.1 min on 16 vCPUs (AMD EPYC).", "pydefect, finite-size charge corrections, 9 runs: 2 to 4 s each on 4 vCPUs (Intel Xeon), summing to 26 s.", "Our DFT code, HSE06 single point of the perfect supercell for the step to the valence-band top (50 atoms, 1 k-point): 3.1 min on 16 vCPUs (Intel Xeon).", "Our DFT code, HSE06 single point with band edges for the step to the valence-band top (10 atoms, 84 k-points): 5.7 min on 16 vCPUs (Intel Xeon).", "Its runs, timed or not, include those on the perfect crystal, and the semilocal search for the defect's structures."]}}